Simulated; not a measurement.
{"material": "amorphous SiO₂/largely crystalline HfO₂ with an oxide layer of 50% Ba and 50% La", "family": "dipole layers between amorphous silica and largely crystalline hafnia", "design": {"dopant": "Ba", "codopant": "La", "share": 50}, "added_cations_1e14_per_cm2": {"Ba": 3.63, "La": 3.63}, "method": "Learned potentials made this structure. NEP89 quenched the two films, and PET-MAD relaxed them, and then, with every mass set to 25 u, melted the middle of the stack at 5000 K, held it at 3200 K for 4.5 ps, cooled it to 1400 K in 9 ps and then to 100 K, and relaxed it. r²SCAN at 500 eV (PAW, Γ point, dipole correction) then relaxed it for up to 12 steps, towards 0.12 eV/Å. Atoms tagged 0 stayed where the potentials put them, and those tagged 2 moved as one body. The undoped stacks' and crystalline oxides' values were calculated beforehand in the DFT code, with the same PAW files. A threshold shift is the vacuum step of a blank, which is the same stack with a layer of HfO₂, less this stack's.", "check_against_measurements": "This method missed its check: for six elements, differences between mean shifts were 0.32 V off, where 0.25 was allowed and predicting no change gives 0.44. That supports a large change's direction, and not its size. The other quantities are unchecked. No measured shift was compared for Ba.", "limits": "There is no silicon channel, gate metal or fixed charge, and the layer was put at the interface by hand. The potentials have no explicit long-range electrostatics. PET-MAD's energies favour large dipoles more than r²SCAN's do, so it probably exaggerates differences between layers. The slab's free faces can set its gap. The melt's height is fixed by an assumed volume for each oxide, which the added thickness mostly repeats.", "note": "This is one small glass. Its step scatters from glass to glass by 0.6 to 1.2 V, depending on the layer, so only the mean of many is a prediction. A state's shares are as the DFT code divides it among the atoms, and another division would give other shares.", "zero_of_the_shifts": "The blank only adds HfO₂ to HfO₂, which should shift nothing, yet its vacuum step lies 0.26 ± 0.05 V from that of the stack with no layer, for an unknown cause. So the zero of these shifts is unsure by about that much, and those from the blank were mostly more negative than the measured ones.", "threshold_shift_of_all_cells_V": {"mean": -1.017, "standard_error": 0.071, "cells": 128, "mean_from_the_stack_with_no_layer": -0.752}, "r2SCAN": {"vacuum_step_hafnia_less_silica_eV": -0.786, "slab_gap_eV": 4.387, "highest_filled_state_shares": {"O": 0.94, "Si": 0.04, "Hf": 0.0, "Ba": 0.02, "La": 0.0}, "lowest_empty_state_shares": {"O": 0.38, "Si": 0.01, "Hf": 0.18, "Ba": 0.01, "La": 0.42}, "threshold_shift_V": 0.019, "largest_force_left_eV_per_angstrom": 0.117, "dopants": {"Ba": {"effective_coordination_number": 5.89, "oxygen_bond_angstrom": 2.715, "share_of_its_oxygens_on_Si": 0.45, "share_of_its_oxygens_on_Hf": 0.6}, "La": {"effective_coordination_number": 4.83, "oxygen_bond_angstrom": 2.412, "share_of_its_oxygens_on_Si": 0.2, "share_of_its_oxygens_on_Hf": 0.8}}, "Si_O_Si_bridges": 44, "oxygens_on_one_Si": 8, "O_O_bonds": 0}, "structure_from_the_learned_potentials": {"cell_angstrom": [10.5, 10.5, 30.0], "elements": "O Si Si O O Si Si O O Si O O O O O O Si Si O O O O O Si O O O O O Si O O Si Si Si O O O O O Si O Si O O Si O Si O O O O O O Si Si Si O Si O Si O O O O O Si Si Si O O O O O Hf O O O O O Hf O Hf O Hf O O O O Hf O O O O O Hf O Hf Hf O Hf O O Hf Hf O O O O Hf O O Hf O O Hf Hf O Hf Hf O Hf Hf O O O Hf O O O O Hf O Hf O O Hf Hf O O O O O O O Ba O La O O O O La Ba O O O La Ba Ba O La", "tags": "100010010110110111110011000011111010011100101100100110011100101100100111222212212121221211222221122221211212112212211212111111212112211222111111111111111111111111", "positions_angstrom": [[0.504, 5.35, 12.937], [0.858, 0.258, 6.734], [0.683, 7.931, 6.386], [0.767, 7.976, 8.017], [6.79, 6.772, 10.913], [5.648, 7.048, 6.641], [1.409, 3.101, 6.8], [2.988, 4.735, 12.98], [6.904, 7.275, 5.589], [3.725, 0.499, 13.058], [5.687, 8.652, 12.201], [8.52, 2.298, 8.262], [4.772, 0.646, 11.843], [4.237, 0.304, 14.542], [2.857, 6.079, 8.106], [2.662, 9.917, 12.612], [1.822, 5.862, 12.279], [5.015, 1.791, 10.726], [8.164, 9.467, 11.931], [1.924, 8.786, 10.325], [10.346, 3.455, 6.541], [1.143, 9.414, 5.852], [7.486, 2.437, 14.284], [9.52, 8.875, 11.311], [4.306, 6.373, 5.985], [8.108, 4.556, 7.04], [7.948, 8.412, 7.673], [8.141, 2.042, 5.789], [9.422, 7.274, 11.22], [7.704, 2.59, 9.647], [8.287, 5.061, 12.062], [3.774, 4.354, 9.522], [5.72, 7.959, 10.703], [8.178, 8.204, 6.053], [7.096, 8.984, 13.095], [1.36, 10.481, 8.257], [1.685, 6.778, 5.859], [3.807, 1.795, 9.618], [6.222, 9.12, 9.668], [0.251, 9.125, 12.35], [8.206, 0.493, 6.342], [6.148, 6.028, 7.789], [8.102, 1.02, 14.749], [6.993, 0.261, 7.437], [7.863, 0.973, 16.415], [1.785, 8.777, 11.962], [1.627, 2.932, 8.386], [8.802, 3.104, 6.866], [9.973, 9.473, 9.868], [5.395, 8.51, 7.37], [6.852, 3.969, 9.292], [8.731, 2.473, 10.81], [2.081, 5.855, 10.669], [9.749, 0.4, 6.857], [2.838, 5.842, 6.512], [2.777, 3.054, 9.534], [8.319, 6.135, 10.898], [4.388, 7.07, 10.214], [6.639, 9.308, 8.106], [1.596, 1.596, 6.166], [3.174, 3.246, 12.28], [2.412, 4.269, 6.227], [7.408, 7.667, 13.928], [6.417, 1.615, 10.025], [9.667, 7.594, 5.863], [8.064, 9.692, 5.348], [3.336, 5.93, 9.63], [0.899, 9.18, 9.108], [7.376, 5.182, 8.358], [8.515, 5.87, 9.294], [2.094, 3.102, 11.053], [4.707, 3.138, 11.712], [4.528, 6.51, 22.841], [4.198, 8.259, 24.652], [3.049, 10.01, 24.226], [7.006, 4.76, 24.606], [0.316, 8.137, 20.966], [9.451, 8.263, 24.649], [7.049, 10.013, 22.646], [6.14, 3.091, 18.828], [0.385, 1.26, 23.12], [7.95, 8.55, 19.519], [5.642, 4.759, 23.127], [8.448, 1.077, 20.223], [3.052, 3.009, 24.224], [1.754, 4.765, 24.602], [3.604, 2.791, 19.76], [7.055, 6.504, 22.644], [4.392, 3.348, 15.056], [7.108, 10.145, 20.529], [4.525, 3.01, 22.833], [4.524, 10.012, 22.841], [9.776, 6.513, 22.836], [1.753, 1.26, 24.592], [9.45, 4.765, 24.652], [1.545, 9.836, 20.322], [3.05, 5.09, 20.294], [8.305, 6.51, 24.229], [5.64, 1.262, 23.131], [9.448, 1.256, 24.648], [8.303, 3.011, 24.234], [9.704, 0.959, 14.67], [1.8, 3.014, 22.64], [0.621, 4.555, 17.449], [3.295, 1.664, 15.744], [7.055, 3.01, 22.648], [9.09, 7.812, 17.089], [9.776, 3.014, 22.844], [0.91, 1.269, 20.966], [9.687, 7.71, 18.952], [9.769, 10.01, 22.831], [7.009, 8.26, 24.598], [6.896, 6.719, 20.423], [1.8, 10.007, 22.639], [1.804, 6.509, 22.639], [4.703, 1.189, 19.165], [4.724, 4.513, 19.351], [4.194, 1.264, 24.652], [5.434, 6.352, 16.688], [3.052, 6.509, 24.227], [1.864, 3.194, 16.216], [1.74, 3.086, 20.506], [1.701, 6.51, 20.528], [8.64, 6.063, 19.811], [0.556, 4.672, 21.048], [2.666, 8.106, 19.911], [0.39, 4.764, 23.125], [1.859, 0.401, 16.319], [1.756, 8.262, 24.596], [6.858, 5.338, 15.821], [0.341, 9.544, 18.713], [8.303, 10.009, 24.228], [7.006, 1.264, 24.607], [3.045, 4.832, 15.459], [5.931, 8.362, 21.072], [4.196, 4.756, 24.647], [0.389, 8.264, 23.121], [5.638, 8.261, 23.128], [4.013, 4.957, 17.341], [6.152, 10.349, 18.765], [5.978, 4.866, 20.954], [5.263, 8.288, 16.786], [5.724, 1.158, 20.987], [4.237, 6.332, 15.068], [1.376, 5.809, 16.016], [9.369, 6.317, 14.831], [0.784, 3.01, 18.747], [6.532, 3.055, 16.387], [5.814, 6.23, 18.755], [7.196, 10.231, 14.191], [0.712, 6.263, 18.708], [2.851, 1.966, 13.244], [7.994, 3.168, 20.45], [9.88, 2.963, 12.736], [3.048, 0.128, 19.273], [4.617, 1.549, 17.146], [2.248, 7.386, 12.663], [10.464, 1.289, 17.012], [2.653, 8.6, 17.245], [5.999, 5.302, 13.191], [9.49, 3.88, 16.76], [7.213, 9.276, 17.01]]}, "structure_after_r2SCAN": {"cell_angstrom": [10.5, 10.5, 30.0], "elements": "O Si Si O O Si Si O O Si O O O O O O Si Si O O O O O Si O O O O O Si O O Si Si Si O O O O O Si O Si O O Si O Si O O O O O O Si Si Si O Si O Si O O O O O Si Si Si O O O O O Hf O O O O O Hf O Hf O Hf O O O O Hf O O O O O Hf O Hf Hf O Hf O O Hf Hf O O O O Hf O O Hf O O Hf Hf O Hf Hf O Hf Hf O O O Hf O O O O Hf O Hf O O Hf Hf O O O O O O O Ba O La O O O O La Ba O O O La Ba Ba O La", "tags": "100010010110110111110011000011111010011100101100100110011100101100100111222212212121221211222221122221211212112212211212111111212112211222111111111111111111111111", "positions_angstrom": [[0.568, 5.277, 12.869], [0.858, 0.258, 6.734], [0.683, 7.931, 6.386], [0.767, 7.976, 8.017], [6.845, 6.786, 10.892], [5.648, 7.048, 6.641], [1.409, 3.101, 6.8], [3.061, 4.713, 12.832], [6.904, 7.275, 5.589], [3.762, 0.436, 12.945], [5.698, 8.662, 12.184], [8.52, 2.298, 8.262], [4.65, 0.52, 11.604], [4.42, 0.343, 14.374], [2.857, 6.079, 8.106], [2.647, 9.842, 12.701], [1.86, 5.821, 12.205], [4.999, 1.712, 10.577], [8.158, 9.437, 11.858], [1.93, 8.804, 10.325], [10.346, 3.455, 6.541], [1.143, 9.414, 5.852], [7.594, 2.472, 14.093], [9.534, 8.877, 11.281], [4.306, 6.373, 5.985], [8.108, 4.556, 7.04], [7.948, 8.412, 7.673], [8.141, 2.042, 5.789], [9.489, 7.277, 11.154], [7.682, 2.569, 9.632], [8.396, 5.054, 11.979], [3.816, 4.358, 9.5], [5.746, 7.949, 10.704], [8.178, 8.204, 6.053], [7.111, 8.993, 13.055], [1.36, 10.481, 8.257], [1.685, 6.778, 5.859], [3.831, 1.801, 9.438], [6.231, 9.111, 9.66], [0.246, 9.112, 12.341], [8.206, 0.493, 6.342], [6.148, 6.028, 7.789], [8.218, 1.069, 14.583], [6.993, 0.261, 7.437], [8.037, 1.06, 16.251], [1.778, 8.75, 11.96], [1.627, 2.932, 8.386], [8.802, 3.104, 6.866], [9.977, 9.506, 9.85], [5.395, 8.51, 7.37], [6.852, 3.969, 9.292], [8.65, 2.409, 10.832], [2.074, 5.851, 10.596], [9.749, 0.4, 6.857], [2.838, 5.842, 6.512], [2.815, 3.06, 9.475], [8.375, 6.15, 10.847], [4.42, 7.051, 10.211], [6.639, 9.308, 8.106], [1.596, 1.596, 6.166], [3.238, 3.199, 12.2], [2.412, 4.269, 6.227], [7.426, 7.7, 13.914], [6.407, 1.552, 9.893], [9.667, 7.594, 5.863], [8.064, 9.692, 5.348], [3.365, 5.93, 9.614], [0.899, 9.18, 9.108], [7.376, 5.182, 8.358], [8.538, 5.877, 9.244], [2.145, 3.052, 10.986], [4.753, 3.027, 11.609], [4.576, 6.585, 22.569], [4.246, 8.335, 24.38], [3.097, 10.085, 23.954], [7.054, 4.835, 24.333], [0.363, 8.21, 20.68], [9.499, 8.338, 24.377], [7.097, 10.088, 22.374], [6.242, 3.177, 18.609], [0.433, 1.335, 22.847], [8.027, 8.628, 19.287], [5.69, 4.834, 22.855], [8.51, 1.189, 19.972], [3.1, 3.085, 23.951], [1.802, 4.84, 24.33], [3.663, 2.866, 19.469], [7.103, 6.579, 22.372], [4.506, 3.388, 14.779], [7.18, 10.243, 20.264], [4.573, 3.085, 22.561], [4.572, 10.088, 22.569], [9.824, 6.589, 22.564], [1.801, 1.335, 24.32], [9.498, 4.84, 24.38], [1.598, 9.902, 20.055], [3.113, 5.161, 20.024], [8.353, 6.586, 23.957], [5.688, 1.337, 22.858], [9.496, 1.331, 24.375], [8.352, 3.086, 23.962], [9.81, 0.958, 14.451], [1.848, 3.089, 22.367], [0.711, 4.607, 17.184], [3.409, 1.725, 15.526], [7.103, 3.086, 22.376], [9.153, 7.887, 16.85], [9.824, 3.089, 22.572], [0.984, 1.342, 20.693], [9.744, 7.763, 18.71], [9.818, 10.085, 22.559], [7.057, 8.335, 24.326], [6.95, 6.817, 20.166], [1.848, 10.082, 22.366], [1.852, 6.585, 22.367], [4.754, 1.24, 18.925], [4.806, 4.582, 19.11], [4.242, 1.34, 24.379], [5.557, 6.413, 16.438], [3.1, 6.584, 23.955], [1.982, 3.244, 15.997], [1.807, 3.156, 20.239], [1.76, 6.566, 20.258], [8.695, 6.129, 19.557], [0.6, 4.73, 20.768], [2.709, 8.168, 19.637], [0.439, 4.839, 22.852], [1.997, 0.426, 16.067], [1.805, 8.337, 24.324], [6.976, 5.349, 15.628], [0.402, 9.65, 18.43], [8.351, 10.085, 23.956], [7.054, 1.34, 24.334], [3.176, 4.88, 15.258], [5.983, 8.45, 20.798], [4.244, 4.831, 24.374], [0.437, 8.339, 22.849], [5.686, 8.336, 22.855], [4.158, 4.996, 17.096], [6.246, 10.447, 18.499], [6.036, 4.954, 20.702], [5.336, 8.337, 16.548], [5.749, 1.198, 20.732], [4.379, 6.349, 14.814], [1.522, 5.889, 15.806], [9.418, 6.319, 14.679], [0.829, 3.061, 18.488], [6.654, 3.098, 16.229], [5.899, 6.296, 18.501], [7.269, 10.276, 14.101], [0.77, 6.322, 18.442], [2.882, 1.913, 13.14], [8.098, 3.312, 20.206], [10.023, 2.927, 12.615], [3.106, 0.185, 19.006], [4.728, 1.644, 16.922], [2.236, 7.342, 12.623], [10.607, 1.254, 16.846], [2.722, 8.605, 16.961], [6.12, 5.086, 13.071], [9.572, 4.009, 16.471], [7.285, 9.346, 16.753]]}, "run_times": ["melt and quench of 2 cells with the learned potential PET-MAD, 64 runs (162 atoms): 1,986 to 5,332 s each on 4 vCPUs (AMD EPYC, Intel Xeon).", "r²SCAN relaxation, 128 runs (162 atoms): 138 to 1,000 s each on 16 vCPUs (AMD EPYC, Intel Xeon).", "HSE06 single point, 4 runs (162 atoms): 457 to 751 s each on 16 vCPUs (AMD EPYC)."]}